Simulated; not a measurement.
{"formula": "MgFeV(P2O7)2", "space_group": "P1", "property": "refractive index and optical absorption", "method": {"name": "r²SCAN+U by independent particles, moved to HSE06's gap, without excitons, local fields, phonons or spin–orbit coupling", "program": "dft", "known_error": "We have no test on magnets, and in our tests on 54 other crystals with direct gaps over 1.2 eV, it missed the refractive index measured below the gap by 3% on average."}, "notes": ["HSE06 can hold up moments and open a false gap in a compound that is really a metal, as many with one d electron or a mixed valence are.", "The onsets share the error of HSE06's gap. In our tests on 44 magnetic insulators of 3d metals, HSE06 missed the measured gap, mostly an edge of absorption, by 0.7 eV on average, and was usually too wide.", "Coordinates of k are in the reciprocal axes of the conventional cell.", "The remaining notes are on the crystal's structure and ground state.", "In our tests on oxides, the gap in r²SCAN with a U missed measured ones by 0.5 eV on average, and was about as often too wide as too narrow.", "r²SCAN+U can choose the wrong magnetic order, or give one to a crystal that really has none."], "caution": "Some of these results are doubtful; see the notes after them.", "structure": {"cell": {"a": 4.85, "b": 6.878, "c": 8.245, "alpha": 90.44, "beta": 90.91, "gamma": 109.18}, "sites": [["Mg", "1a", -0.0012, 0.0039, -0.0023], ["Fe", "1a", 0.5796, 0.5604, 0.8564], ["V", "1a", 0.0235, 0.0294, 0.3794], ["P", "1a", 0.0252, 0.3906, 0.0886], ["P", "1a", 0.1947, 0.8153, 0.6845], ["P", "1a", 0.4203, 0.7914, 0.1873], ["P", "1a", 0.6094, 0.2113, 0.5907], ["O", "1a", 0.0719, 0.807, 0.516], ["O", "1a", 0.2034, 0.912, 0.1806], ["O", "1a", 0.202, 0.3418, 0.9485], ["O", "1a", 0.2371, 0.5541, 0.2097], ["O", "1a", 0.346, 0.6591, 0.7116], ["O", "1a", 0.4209, 0.2051, 0.4414], ["O", "1a", 0.4269, 0.0407, 0.7188], ["O", "1a", 0.5723, 0.8065, 0.0234], ["O", "1a", 0.6257, 0.8425, 0.3301], ["O", "1a", 0.6845, 0.4074, 0.6909], ["O", "1a", 0.7864, 0.4704, 0.0348], ["O", "1a", 0.8826, 0.1596, 0.5549], ["O", "1a", 0.9205, 0.1899, 0.1817], ["O", "1a", 0.9702, 0.8071, 0.8181]], "relaxed_in": "r²SCAN+U (U = 2.5 eV on Fe and 1 eV on V)", "starting_structure": "a calculated one from the Alexandria database"}, "values": {"refractive_index_at_long_wavelengths": 1.69, "electronic_permittivity": 2.86, "refractive_index_at_589_nm": 1.74, "refractive_index_at_589_nm_by_polarisation": {"at 50° from b": 1.69, "at 44° from c": 1.76, "at 42° from a": 1.78}, "birefringence_at_long_wavelengths": 0.062, "birefringence_at_589_nm": 0.086, "abbe_number": null, "onset_of_direct_absorption_at_1_per_μm_eV": 2.4, "onset_above_band_gap_eV": 0.05, "onset_of_direct_absorption_at_10_per_μm_eV": 4.68, "direct_absorption_at_589_nm_per_μm": 0, "efficiency_of_an_ideal_solar_cell_0.5_μm_thick_by_direct_absorption_percent": 9.4}, "ground_state": {"method": "r²SCAN+U", "program": "dft", "energy_above_hull_meV_per_atom": 27, "magnetic_order": "ferrimagnetic"}, "notes_on_the_results": {"notes": ["Every transition is moved up by 1.22 eV, which makes the least direct gap 2.35 eV, as in HSE06. That is also its band gap.", "The transition across r²SCAN+U's least direct gap, at the zone-boundary point k = (−0.5, 0.5, 0.5), is forbidden or nearly so: its Kane energy 2|p|²/m is under 0.01 eV. No transition at that point up to 3.0 eV higher has a mean Kane energy of 1 eV.", "The polarisations' onsets lie close together: their spread, from where one reaches 1 per μm to where all do, is 0.07 eV.", "Up to 9 eV, the mean ε₂, smoothed, has 6 peaks, of which the lowest in energy and the most prominent are 0.40 at 2.5 eV, 0.99 at 5.0 eV, 1.2 at 7.9 eV and 1.3 at 8.7 eV.", "The mean index rises by 0.0404 from 656 to 486 nm, for an Abbe number of 18.4, which doesn't count, since the crystal absorbs at or near those wavelengths.", "Sunlight (AM1.5G) offers 8.2 mA/cm² above the band gap of 2.35 eV, of which a film 500 nm thick on a mirror, with no reflection at its front, absorbs 5.0. With only the radiative loss of a perfect absorber with that gap, a film's efficiency would be 9.4%. That is as uncertain as the absorption near the edge.", "The shift exceeds the gap that it corrects, so the strength of the absorption near the edge is uncertain. Where that absorption is strong, the index is uncertain too, even at long wavelengths. In a magnet one shift for all transitions is crude, and those within an ion's own shell, which colour many such crystals, are missing."]}, "run_times": {"this_property": ["HSE06 single point with band energies (21 atoms, 30 k-points, bands at 6 k-points, spin-polarised): 97 s on 16 vCPUs (AMD EPYC).", "r²SCAN+U single point with independent-particle optics, 2 runs (21 atoms, 160 k-points, spin-polarised): 2.0 min (1 k-point for the optics, 37 empty bands) and 13 min (69 empty bands) on 16 vCPUs (AMD EPYC).", "Together these used 4.4 vCPU-hours."]}}